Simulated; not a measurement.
{"formula": "AgZnF3", "space_group": "Pm-3m", "property": "large polarons", "method": {"name": "r²SCAN, by Fröhlich's model and Feynman's solution of it, from the band masses, the Born charges and the vibrations at Γ", "program": "dft", "known_error": "In our tests on six simple semiconductors and halides, the electrons' coupling lay within 20% of the value that follows from measurements in five (listed by Devreese, arXiv:cond-mat/0004497) and was half of it in CuCl (whose measured phonon we took from memory), and holes, edges of d or f bands and compounds of Pb, Bi or Po weren't tested."}, "notes": ["Masses are in electron masses, at the polar phonons' energy from each band edge, and α is the Fröhlich coupling. The model leaves out short-range forces, which can trap a carrier whatever its α.", "The remaining notes are on the crystal's structure and ground state.", "A real form can lie above another if it is made at high pressure or temperature. DFT can also misrank two forms, as r²SCAN puts rutile above anatase, and hcp Co above bcc.", "r²SCAN puts Cu's and Ag's filled d levels too high, so such a compound's gap is typically 1 to 2 eV too narrow, and can close."], "values": {"electron_frohlich_coupling": 4.89, "electron_polaron_binding_meV": 159, "electron_polaron_mass_m_e": 1.6, "hole_frohlich_coupling": 10.7, "hole_polaron_binding_meV": null, "hole_polaron_mass_m_e": null, "mean_longitudinal_polar_phonon_meV": 30}, "structure": {"cell": {"a": 3.984}, "sites": [["Ag", "1a", 0, 0, 0], ["Zn", "1b", 0.5, 0.5, 0.5], ["F", "3c", 0, 0.5, 0.5]], "relaxed_in": "r²SCAN", "starting_structure": "a calculated one from the Materials Project"}, "ground_state": {"method": "r²SCAN", "program": "dft", "energy_above_hull_meV_per_atom": 33, "magnetic_order": "none"}, "notes_on_the_results": {"notes": ["ε∞ is 2.85 and ε₀ is too large to be sure of, and 1/ε∞ − 1/ε₀, as a mean over directions, is 0.333. The longitudinal polar modes that screen most lie between 11 and 65 meV. One mean stands for them only roughly.", "Electrons, at Γ: the conductivity mass is 0.44, and α uses ⟨√m⟩² = 0.44. Summed over the polar modes, α is 4.89, and with a mean phonon of 30 meV the length √(ħ/2mω) is 16.9 Å. The polaron is bound by 159 meV, and its mass is 1.6.", "Holes, at R: the conductivity mass is 1.3, and α uses ⟨√m⟩² = 2.1, over 2 bands. Summed over the polar modes, α is 10.65, and with a mean phonon of 30 meV the length √(ħ/2mω) is 7.8 Å. The polaron is bound by 451 meV, and its mass is 400. With the band's anisotropy, the coupling is taken to add to the polaron's mass as α = 12.25 would in a round band. The bands' mixing, which is left out, would make the polaron heavier. By direction and band, the masses run from about 0.61 to 26 or more, so one mass stands for them only roughly. The polaron's binding and mass count as no value, since so strongly coupled a carrier may well trap itself and hop, which a large polaron's model doesn't describe. At 0.79 Å⁻¹ from this edge the band is still within 0.01 eV of it, where even the heaviest fitted mass would put it 0.09 eV away. So these carriers are heavier along that way than the model takes them to be, and their values are rough.", "The remaining notes are on the crystal's structure and ground state.", "The crystal lies 33 meV per atom above another structure of this formula, one built by analogy in space group R-3c."]}, "run_times": {"this_property": ["r²SCAN DFPT Γ-point phonons, permittivity and Born charges with their ground state (5 atoms, 256 k-points, further k-points of its own for the field's response): 26 s on 4 vCPUs (AMD EPYC).", "r²SCAN single point with band energies, 2 runs (5 atoms, 128 k-points, bands at 49 k-points): 6 s each on 4 vCPUs (AMD EPYC).", "Together these used 2.5 vCPU-minutes."]}}